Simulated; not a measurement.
{"formula": "C12H17NO3", "space_group": "P-1", "property": "electric field gradients and quadrupole couplings", "method": {"name": "r²SCAN+rVV10", "program": "dft", "known_error": "In our tests on 74 crystals, 83 quadrupole couplings of various elements lay typically 10% from the measured ones, and within 25% four times in five, though small ones can be far off."}, "notes": ["The gradients are for atoms at rest. Vzz is the tensor's principal value of largest size. A coupling is the size of eQVzz/h, for the isotope's tabulated quadrupole moment Q (Stone, IAEA, INDC(NDS)-0833, 2021). A site's number counts its element's sites in the structure's order.", "Our tests had no ²H, and no ¹⁴N in a molecule. Where water or a CH₃, NH₃ or NH₄ group turns, a measured coupling is an average, and can be far smaller.", "The remaining notes are on the crystal's structure and ground state.", "In a crystal of molecules, the gap in r²SCAN+rVV10 was typically 35 to 45% narrower than by G₀W₀ in our tests."], "caution": "Some of these results are doubtful; see the notes after them.", "structure": {"cell": {"a": 6.949, "b": 7.587, "c": 10.309, "alpha": 79.31, "beta": 80.2, "gamma": 80.43}, "sites": [["C", "2i", 0.0079, 0.2497, 0.4327], ["C", "2i", 0.04, 0.6905, 0.7983], ["C", "2i", 0.0735, 0.9755, 0.1788], ["C", "2i", 0.0659, 0.4576, 0.2302], ["C", "2i", 0.1462, 0.7542, 0.6584], ["C", "2i", 0.1341, 0.1632, 0.1629], ["C", "2i", 0.1785, 0.3296, 0.3358], ["C", "2i", 0.2409, 0.2185, 0.0216], ["C", "2i", 0.2884, 0.1802, 0.255], ["C", "2i", 0.3109, 0.4041, 0.408], ["C", "2i", 0.3824, 0.008, 0.3323], ["C", "2i", 0.4335, 0.272, 0.0366], ["H", "2i", 0.0359, 0.4357, 0.7261], ["H", "2i", 0.0243, 0.9199, 0.2821], ["H", "2i", 0.0491, 0.0156, 0.8769], ["H", "2i", 0.0496, 0.6618, 0.4934], ["H", "2i", 0.0588, 0.1181, 0.4877], ["H", "2i", 0.1384, 0.6512, 0.8741], ["H", "2i", 0.1615, 0.5194, 0.1445], ["H", "2i", 0.1588, 0.3314, 0.9622], ["H", "2i", 0.194, 0.8794, 0.1395], ["H", "2i", 0.1942, 0.8863, 0.6484], ["H", "2i", 0.2774, 0.658, 0.6361], ["H", "2i", 0.2739, 0.1073, 0.9636], ["H", "2i", 0.2745, 0.9324, 0.3987], ["H", "2i", 0.3949, 0.589, 0.2443], ["H", "2i", 0.4649, 0.9198, 0.2632], ["H", "2i", 0.4849, 0.0382, 0.3915], ["H", "2i", 0.4935, 0.5939, 0.3894], ["O", "2i", 0.3329, 0.3342, 0.5244], ["O", "2i", 0.4373, 0.6795, 0.0512], ["O", "2i", 0.4533, 0.2558, 0.1647], ["N", "2i", 0.3974, 0.5463, 0.3432]], "relaxed_in": "r²SCAN+rVV10", "starting_structure": "a measured one from the Crystallography Open Database"}, "values": {"sites": {"C1": {"Vzz_1e21_V_per_m2": 0.94, "asymmetry": 0.82}, "C2": {"Vzz_1e21_V_per_m2": -0.57, "asymmetry": 0.85}, "C3": {"Vzz_1e21_V_per_m2": 0.79, "asymmetry": 0.56}, "C4": {"Vzz_1e21_V_per_m2": 0.77, "asymmetry": 0.81}, "C5": {"Vzz_1e21_V_per_m2": -0.88, "asymmetry": 0.89}, "C6": {"Vzz_1e21_V_per_m2": 0.8, "asymmetry": 0.78}, "C7": {"Vzz_1e21_V_per_m2": -0.36, "asymmetry": 0.93}, "C8": {"Vzz_1e21_V_per_m2": 0.57, "asymmetry": 0.68}, "C9": {"Vzz_1e21_V_per_m2": 4.62, "asymmetry": 0.14}, "C10": {"Vzz_1e21_V_per_m2": 3.77, "asymmetry": 0.35}, "C11": {"Vzz_1e21_V_per_m2": 0.84, "asymmetry": 0.39}, "C12": {"Vzz_1e21_V_per_m2": 3.69, "asymmetry": 0.99}, "H1": {"Vzz_1e21_V_per_m2": 2.7, "asymmetry": 0.01, "isotope": "2H", "quadrupole_coupling_size_MHz": 0.186, "highest_NQR_line_MHz": 0.14}, "H2": {"Vzz_1e21_V_per_m2": 2.83, "asymmetry": 0.03, "isotope": "2H", "quadrupole_coupling_size_MHz": 0.195, "highest_NQR_line_MHz": 0.148}, "H3": {"Vzz_1e21_V_per_m2": 2.83, "asymmetry": 0.03, "isotope": "2H", "quadrupole_coupling_size_MHz": 0.196, "highest_NQR_line_MHz": 0.148}, "H4": {"Vzz_1e21_V_per_m2": 2.81, "asymmetry": 0.02, "isotope": "2H", "quadrupole_coupling_size_MHz": 0.194, "highest_NQR_line_MHz": 0.146}, "H5": {"Vzz_1e21_V_per_m2": 2.84, "asymmetry": 0.02, "isotope": "2H", "quadrupole_coupling_size_MHz": 0.196, "highest_NQR_line_MHz": 0.148}, "H6": {"Vzz_1e21_V_per_m2": 2.72, "asymmetry": 0.01, "isotope": "2H", "quadrupole_coupling_size_MHz": 0.188, "highest_NQR_line_MHz": 0.142}, "H7": {"Vzz_1e21_V_per_m2": 2.7, "asymmetry": 0.01, "isotope": "2H", "quadrupole_coupling_size_MHz": 0.187, "highest_NQR_line_MHz": 0.14}, "H8": {"Vzz_1e21_V_per_m2": 2.74, "asymmetry": 0.02, "isotope": "2H", "quadrupole_coupling_size_MHz": 0.189, "highest_NQR_line_MHz": 0.143}, "H9": {"Vzz_1e21_V_per_m2": 2.73, "asymmetry": 0.03, "isotope": "2H", "quadrupole_coupling_size_MHz": 0.188, "highest_NQR_line_MHz": 0.143}, "H10": {"Vzz_1e21_V_per_m2": 2.8, "asymmetry": 0.01, "isotope": "2H", "quadrupole_coupling_size_MHz": 0.194, "highest_NQR_line_MHz": 0.145}, "H11": {"Vzz_1e21_V_per_m2": 2.79, "asymmetry": 0.01, "isotope": "2H", "quadrupole_coupling_size_MHz": 0.193, "highest_NQR_line_MHz": 0.145}, "H12": {"Vzz_1e21_V_per_m2": 2.74, "asymmetry": 0.03, "isotope": "2H", "quadrupole_coupling_size_MHz": 0.19, "highest_NQR_line_MHz": 0.144}, "H13": {"Vzz_1e21_V_per_m2": 2.86, "asymmetry": 0.03, "isotope": "2H", "quadrupole_coupling_size_MHz": 0.198, "highest_NQR_line_MHz": 0.15}, "H14": {"Vzz_1e21_V_per_m2": 3.39, "asymmetry": 0.17, "isotope": "2H", "quadrupole_coupling_size_MHz": 0.234, "highest_NQR_line_MHz": 0.186}, "H15": {"Vzz_1e21_V_per_m2": 2.81, "asymmetry": 0.04, "isotope": "2H", "quadrupole_coupling_size_MHz": 0.194, "highest_NQR_line_MHz": 0.147}, "H16": {"Vzz_1e21_V_per_m2": 2.81, "asymmetry": 0.02, "isotope": "2H", "quadrupole_coupling_size_MHz": 0.194, "highest_NQR_line_MHz": 0.147}, "H17": {"Vzz_1e21_V_per_m2": 2.8, "asymmetry": 0.19, "isotope": "2H", "quadrupole_coupling_size_MHz": 0.193, "highest_NQR_line_MHz": 0.154}, "O1": {"Vzz_1e21_V_per_m2": -14.1, "asymmetry": 0.38, "isotope": "17O", "quadrupole_coupling_size_MHz": 8.73, "highest_NQR_line_MHz": 2.55}, "O2": {"Vzz_1e21_V_per_m2": -14.0, "asymmetry": 0.17, "isotope": "17O", "quadrupole_coupling_size_MHz": 8.69, "highest_NQR_line_MHz": 2.59}, "O3": {"Vzz_1e21_V_per_m2": 14.0, "asymmetry": 0.36, "isotope": "17O", "quadrupole_coupling_size_MHz": 8.66, "highest_NQR_line_MHz": 2.53}, "N": {"Vzz_1e21_V_per_m2": -5.89, "asymmetry": 0.35, "Vzz_axis": "at 87° to the line to its nearest atom, an H", "isotope": "14N", "quadrupole_coupling_size_MHz": 2.91, "highest_NQR_line_MHz": 2.44}}}, "ground_state": {"method": "r²SCAN+rVV10", "program": "dft", "energy_above_hull_meV_per_atom": 114, "magnetic_order": "none"}, "notes_on_the_results": {"notes": ["By Löwdin's projections, N's p orbital along the axis of Vzz holds 1.62 electrons, and the two across it 1.30 each on average. These counts move charge from anions to cations, so they compare only between sites with like neighbours, and to about 0.03 electron. In our tests such counts followed large changes of a gradient, but not always those of about 10%.", "Where the asymmetry is near 1, Vzz's sign and axis say little.", "The remaining notes are on the crystal's structure and ground state.", "Its volume ends 6% smaller than in the measured structure from which it began. The calculation leaves out thermal and zero-point expansion."]}, "run_times": {"this_property": ["r²SCAN+rVV10 single point with electric field gradients (66 atoms, 90 k-points): 32 s on 16 vCPUs (Intel Xeon).", "r²SCAN+rVV10 single point (66 atoms, 90 k-points): 81 s on 16 vCPUs (Intel Xeon).", "Together these used 30 vCPU-minutes."]}}